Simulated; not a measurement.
{"formula": "NaInBr2", "space_group": "Fd-3m", "property": "Bader charges", "method": {"name": "r²SCAN+rVV10, with Bader's analysis of the density", "program": "our DFT code", "known_error": "In our tests on over 100 crystals, our DFT code's and VASP's mean charges of an element differed by 0.01 e in the median, and by about 0.3 e at most, in perchlorates, where our DFT code's match a calculation with all the electrons."}, "notes": ["A Bader charge is not an oxidation state: in a salt it's usually smaller, and in an alloy it also counts how the atoms share the space.", "Our own script averages the atoms' charges, and gives any maximum of the density on a bond between two like atoms of a non-metal or metalloid to those atoms.", "The remaining notes are on the crystal's structure and ground state.", "The gap of a halide in r²SCAN+rVV10 is typically 25 to 35% too narrow, by our tests."], "caution": "The crystal's structure or ground state is in some doubt; see the notes after the results.", "values": {"mean_charges_e": {"Na": 0.88, "In": 0.71, "Br": -0.8}, "mean_basin_volumes_Å3": {"Na": 9.9, "In": 30.8, "Br": 40.7}}, "structure": {"origin_choice": 2, "cell": {"a": 12.5}, "sites": [["Na", "16c", 0, 0, 0], ["In", "16d", 0.5, 0.5, 0.5], ["Br", "32e", 0.2388, 0.2388, 0.2388]], "relaxed_in": "r²SCAN+rVV10", "starting_structure": "a calculated one, made by putting other elements into a structure from the Materials Project or the Crystallography Open Database and relaxing it with the learned potential PET-OMat"}, "ground_state": {"method": "r²SCAN+rVV10", "program": "our DFT code", "energy_above_hull_meV_per_atom": 56, "magnetic_order": "none"}, "notes_on_the_results": {"notes": ["The remaining notes are on the crystal's structure and ground state.", "Another structure of this formula, one from Alexandria in space group R-3m, lies 6 meV per atom below the crystal."]}, "run_times": {"this_property": ["Our DFT code, r²SCAN+rVV10 single point with Bader charges (16 atoms, 5×5×5 k-mesh): 21 s on 4 vCPUs (AMD EPYC)."]}}